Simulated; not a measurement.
{"formula": "Ba2CaAl2As4", "space_group": "C2/m", "property": "electronic permittivity and Born charges", "method": {"name": "HSE06 perturbation theory, with the ions held, on the structure from r²SCAN+rVV10", "program": "dft", "known_error": "In our tests of HSE06 on 19 crystals without moments, the electronic permittivity was typically 2% from the measured one, and at worst 35% too low."}, "notes": ["The indices and the reflectance, at normal incidence, hold well below the gap and above the vibrations, and the polarisability is by Clausius and Mossotti's relation. A single permittivity is a mean over directions, and the single index and the reflectance follow from the mean electronic permittivity. The principal indices are listed lowest first, and the birefringence is their spread.", "Tensors have x along a and y in the plane of a and b, and a Born tensor is that of the atom at its site's listed position, with a row for each direction of the field. An element's sites are numbered in the structure's order.", "The structure's stability wasn't tested in HSE06."], "caution": "Some of these results are doubtful; see the notes after them.", "structure": {"cell": {"a": 15.914, "b": 4.129, "c": 7.767, "beta": 109.65}, "sites": [["Ba", "4i", 0.1235, 0, 0.5445], ["Ca", "2a", 0, 0, 0], ["Al", "4i", 0.3296, 0, 0.0231], ["As", "4i", 0.2106, 0, 0.181], ["As", "4i", 0.475, 0, 0.2502]], "relaxed_in": "r²SCAN+rVV10", "starting_structure": "a calculated one from the Alexandria database"}, "values": {"electronic_permittivity": 8.69, "refractive_index": 2.95, "principal_refractive_indices": [2.845, 2.991, 3.003], "birefringence": 0.158, "reflectance_below_the_gap": 0.243, "electronic_polarisability_Å3_per_formula_unit": 41.3, "electronic_permittivity_tensor": [[8.43, 0, 0.44], [0, 8.95, 0], [0.44, 0, 8.68]], "born_charges_e": [{"site": "Ba", "mean": 2.78, "tensor": [[2.33, 0, 0.28], [0, 2.65, 0], [0.31, 0, 3.36]]}, {"site": "Ca", "mean": 2.16, "tensor": [[2.79, 0, -0.53], [0, 2.17, 0], [-0.84, 0, 1.5]]}, {"site": "Al", "mean": 2.06, "tensor": [[2.32, 0, 0.58], [0, 2.5, 0], [0.85, 0, 1.35]]}, {"site": "As1", "mean": -2.89, "tensor": [[-2.95, 0, 0], [0, -3.29, 0], [-0.17, 0, -2.41]]}, {"site": "As2", "mean": -3.03, "tensor": [[-3.09, 0, -0.6], [0, -2.94, 0], [-0.56, 0, -3.05]]}]}, "ground_state": {"method": "r²SCAN+rVV10", "program": "dft", "energy_above_hull_meV_per_atom": 5, "magnetic_order": "none"}, "notes_on_the_results": {"notes": ["Where the gap without exact exchange is narrow or closed, as it is here, HSE06's electronic permittivity can be far off.", "The remaining notes are on the crystal's structure and ground state.", "At its size, the gap in r²SCAN+rVV10 is typically 20 to 40% too narrow, by our tests, and can be under half the real one."]}, "run_times": {"this_property": ["HSE06 single point (9 atoms, 36 k-points): 14 s on 16 vCPUs (AMD EPYC).", "HSE06 DFPT permittivity and Born charges with their ground state (9 atoms, 36 k-points, 672-point k-mesh for the field's response in a reduced basis, 1,152-point k-mesh for the sum of the electric susceptibility, 12-point k-mesh for the exact exchange in that response): 16 min on 32 vCPUs (AMD EPYC).", "Together these used 8.9 vCPU-hours."]}}